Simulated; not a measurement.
{"material": "amorphous SiO₂/largely crystalline HfO₂ with an oxide layer of 75% Ba and 25% Cs", "family": "dipole layers between amorphous silica and largely crystalline hafnia", "design": {"dopant": "Ba", "codopant": "Cs", "share": 25}, "added_cations_1e14_per_cm2": {"Ba": 5.44, "Cs": 1.81}, "method": "Learned potentials made this structure. NEP89 quenched the two films, and PET-MAD relaxed them, and then, with every mass set to 25 u, melted the middle of the stack at 5000 K, held it at 3200 K for 4.5 ps, cooled it to 1400 K in 9 ps and then to 100 K, and relaxed it. r²SCAN at 500 eV (PAW, Γ point, dipole correction) then relaxed it for up to 12 steps, towards 0.12 eV/Å. Atoms tagged 0 stayed where the potentials put them, and those tagged 2 moved as one body. The undoped stacks' and crystalline oxides' values were calculated beforehand in the DFT code, with the same PAW files. A threshold shift is the vacuum step of a blank, which is the same stack with a layer of HfO₂, less this stack's.", "check_against_measurements": "This method missed its check: for six elements, differences between mean shifts were 0.32 V off, where 0.25 was allowed and predicting no change gives 0.44. That supports a large change's direction, and not its size. The other quantities are unchecked. No measured shift was compared for Ba. No measured shift was compared for Cs.", "limits": "There is no silicon channel, gate metal or fixed charge, and the layer was put at the interface by hand. The potentials have no explicit long-range electrostatics. PET-MAD's energies favour large dipoles more than r²SCAN's do, so it probably exaggerates differences between layers. The slab's free faces can set its gap. The melt's height is fixed by an assumed volume for each oxide, which the added thickness mostly repeats.", "note": "This is one small glass. Its step scatters from glass to glass by 0.6 to 1.2 V, depending on the layer, so only the mean of many is a prediction. A state's shares are as the DFT code divides it among the atoms, and another division would give other shares.", "zero_of_the_shifts": "The blank only adds HfO₂ to HfO₂, which should shift nothing, yet its vacuum step lies 0.26 ± 0.05 V from that of the stack with no layer, for an unknown cause. So the zero of these shifts is unsure by about that much, and those from the blank were mostly more negative than the measured ones.", "threshold_shift_of_all_cells_V": {"mean": -1.542, "standard_error": 0.089, "cells": 127, "mean_from_the_stack_with_no_layer": -1.273}, "r2SCAN": {"vacuum_step_hafnia_less_silica_eV": -0.111, "slab_gap_eV": 3.8, "highest_filled_state_shares": {"Si": 0.0, "O": 0.94, "Hf": 0.04, "Ba": 0.02, "Cs": 0.0}, "lowest_empty_state_shares": {"Si": 0.07, "O": 0.53, "Hf": 0.02, "Ba": 0.24, "Cs": 0.13}, "threshold_shift_V": -1.137, "largest_force_left_eV_per_angstrom": 0.18, "dopants": {"Ba": {"effective_coordination_number": 5.24, "oxygen_bond_angstrom": 2.677, "share_of_its_oxygens_on_Si": 0.61, "share_of_its_oxygens_on_Hf": 0.5}, "Cs": {"effective_coordination_number": 6.37, "oxygen_bond_angstrom": 3.115, "share_of_its_oxygens_on_Si": 0.43, "share_of_its_oxygens_on_Hf": 0.57}}, "Si_O_Si_bridges": 43, "oxygens_on_one_Si": 10, "O_O_bonds": 0}, "structure_from_the_learned_potentials": {"cell_angstrom": [10.5, 10.5, 30.0], "elements": "Si O O O O O O Si O Si O O Si O Si Si O O O O O O O Si O Si Si Si O Si O O Si O Si O O O Si Si O O O O O O Si Si O O O O O O Si Si O O O O O Si Si O O O O Si O Si O Si Hf O O Hf O O Hf Hf Hf O O Hf O O Hf O O O O O O Hf Hf O O Hf O O O O O O O O Hf O O Hf O O Hf Hf O O Hf O O O O O O Hf O Hf O O O Hf O O O Hf Hf Hf Hf O O O O O Hf Hf O O O Ba O Ba Ba Ba O O Ba O Ba Cs Cs", "tags": "111010101010111010011001010101100011111010010110000111001101001101000001211112221112221121212212111211121112221221221211222121111212212121212222111111111111111", "positions_angstrom": [[6.535, 2.914, 10.825], [3.198, 10.187, 10.814], [0.776, 4.681, 13.592], [4.388, 4.452, 6.154], [1.178, 6.34, 11.422], [7.135, 4.186, 6.087], [0.575, 0.308, 10.247], [8.097, 5.47, 6.463], [6.98, 2.297, 12.264], [2.338, 1.19, 5.899], [6.323, 1.589, 9.876], [5.652, 2.505, 7.532], [5.665, 6.309, 9.124], [7.091, 6.408, 9.93], [6.123, 6.778, 14.076], [0.326, 8.301, 8.524], [8.612, 10.17, 14.47], [5.387, 7.601, 8.132], [7.51, 8.94, 7.065], [6.297, 10.382, 13.187], [2.144, 6.873, 13.906], [2.685, 3.723, 7.867], [7.8, 0.941, 7.656], [0.606, 1.849, 10.869], [9.202, 10.196, 5.51], [5.849, 1.465, 13.164], [0.176, 9.542, 5.841], [1.76, 5.723, 12.854], [9.549, 5.746, 5.762], [3.384, 1.287, 11.084], [9.552, 5.445, 10.4], [5.148, 8.707, 5.87], [6.307, 1.23, 8.303], [0.181, 9.492, 7.456], [1.651, 9.612, 10.627], [5.331, 3.952, 11.164], [9.869, 7.975, 9.822], [4.48, 6.21, 10.223], [8.188, 5.233, 9.592], [5.132, 10.328, 6.126], [6.97, 5.51, 14.616], [1.743, 5.409, 5.926], [5.978, 4.854, 8.368], [3.162, 4.996, 12.272], [0.517, 6.892, 7.733], [3.504, 1.96, 9.614], [4.58, 5.332, 11.617], [0.481, 6.482, 6.159], [0.49, 7.967, 5.374], [2.345, 2.781, 5.441], [3.814, 0.568, 5.581], [9.303, 7.183, 12.318], [1.717, 8.66, 9.319], [2.019, 1.853, 11.765], [2.765, 4.144, 6.296], [6.256, 7.944, 6.801], [7.738, 3.785, 10.205], [5.42, 6.294, 12.646], [8.501, 5.274, 8.038], [5.587, 2.091, 14.559], [6.557, 0.323, 5.464], [7.849, 10.387, 6.394], [7.146, 9.577, 14.407], [1.213, 9.086, 12.051], [1.267, 0.123, 5.269], [0.964, 2.697, 9.518], [5.297, 0.058, 7.752], [2.272, 2.344, 8.612], [1.971, 1.234, 7.482], [5.749, 4.013, 6.978], [7.004, 6.656, 6.183], [10.171, 6.825, 11.059], [10.0, 2.084, 24.296], [4.994, 0.778, 19.744], [7.446, 2.236, 18.966], [0.623, 5.421, 20.517], [9.297, 5.815, 19.827], [3.602, 3.833, 24.722], [2.159, 7.332, 23.201], [4.75, 5.581, 24.288], [6.835, 5.082, 16.633], [6.607, 8.905, 18.624], [6.851, 7.346, 20.938], [9.998, 5.583, 24.304], [6.0, 5.582, 22.704], [6.042, 0.331, 24.67], [1.017, 2.016, 20.52], [2.148, 1.734, 18.843], [8.85, 7.335, 24.731], [4.221, 6.116, 19.953], [8.853, 0.34, 24.73], [2.124, 0.292, 21.088], [8.851, 3.832, 24.726], [4.748, 9.079, 24.294], [0.389, 9.307, 20.609], [0.749, 9.077, 22.719], [7.446, 3.863, 21.075], [8.511, 3.935, 19.112], [4.981, 3.601, 20.35], [0.793, 3.835, 24.669], [10.366, 3.49, 19.674], [4.097, 8.854, 20.095], [1.912, 3.877, 21.093], [3.277, 9.08, 22.907], [9.271, 8.547, 19.909], [1.63, 9.131, 18.985], [2.859, 7.389, 19.309], [8.529, 2.085, 22.907], [0.793, 0.334, 24.669], [7.415, 7.334, 23.197], [10.144, 0.624, 20.314], [3.601, 7.332, 24.721], [10.0, 9.083, 24.306], [5.901, 5.399, 20.609], [8.528, 9.086, 22.92], [3.274, 5.582, 22.905], [8.17, 7.315, 18.76], [0.756, 2.082, 22.713], [5.312, 3.987, 16.882], [7.161, 0.274, 21.139], [0.748, 5.586, 22.717], [3.28, 2.081, 22.912], [6.042, 3.838, 24.669], [6.276, 2.084, 20.575], [3.602, 0.33, 24.725], [6.033, 9.213, 20.501], [8.528, 4.117, 17.096], [7.076, 8.063, 13.754], [6.983, 5.375, 18.88], [7.416, 0.335, 23.202], [1.563, 7.301, 21.021], [8.527, 5.585, 22.916], [6.041, 7.328, 24.665], [5.202, 8.345, 16.919], [7.413, 3.835, 23.197], [3.21, 0.039, 19.131], [4.748, 2.082, 24.301], [9.362, 7.471, 17.287], [6.002, 2.088, 22.718], [4.056, 10.077, 17.38], [0.792, 7.334, 24.679], [6.002, 9.078, 22.712], [2.164, 3.831, 23.196], [2.165, 0.331, 23.198], [6.68, 7.001, 17.067], [3.513, 7.35, 17.43], [1.547, 5.848, 18.801], [9.06, 9.765, 11.976], [4.546, 1.452, 12.153], [3.565, 8.68, 13.154], [8.863, 4.437, 12.913], [3.382, 4.006, 18.47], [4.962, 7.379, 15.035], [9.897, 2.148, 11.817], [0.86, 6.593, 16.23], [6.288, 9.682, 15.759], [5.879, 1.465, 16.944], [9.34, 0.015, 17.463], [1.148, 1.99, 14.516]]}, "structure_after_r2SCAN": {"cell_angstrom": [10.5, 10.5, 30.0], "elements": "Si O O O O O O Si O Si O O Si O Si Si O O O O O O O Si O Si Si Si O Si O O Si O Si O O O Si Si O O O O O O Si Si O O O O O O Si Si O O O O O Si Si O O O O Si O Si O Si Hf O O Hf O O Hf Hf Hf O O Hf O O Hf O O O O O O Hf Hf O O Hf O O O O O O O O Hf O O Hf O O Hf Hf O O Hf O O O O O O Hf O Hf O O O Hf O O O Hf Hf Hf Hf O O O O O Hf Hf O O O Ba O Ba Ba Ba O O Ba O Ba Cs Cs", "tags": "111010101010111010011001010101100011111010010110000111001101001101000001211112221112221121212212111211121112221221221211222121111212212121212222111111111111111", "positions_angstrom": [[6.52, 2.87, 10.826], [3.262, 10.127, 10.79], [0.792, 4.775, 13.584], [4.388, 4.452, 6.154], [1.143, 6.372, 11.343], [7.135, 4.186, 6.087], [0.657, 0.279, 10.279], [8.097, 5.47, 6.463], [7.006, 2.212, 12.237], [2.338, 1.19, 5.899], [6.324, 1.553, 9.871], [5.652, 2.505, 7.532], [5.643, 6.303, 9.114], [7.059, 6.409, 9.922], [6.007, 6.47, 14.058], [0.326, 8.301, 8.524], [8.424, 9.862, 14.663], [5.387, 7.601, 8.132], [7.51, 8.94, 7.065], [6.384, 10.186, 13.051], [2.196, 6.923, 13.807], [2.685, 3.723, 7.867], [7.8, 0.941, 7.656], [0.67, 1.818, 10.905], [9.202, 10.196, 5.51], [5.944, 1.265, 13.099], [0.176, 9.542, 5.841], [1.736, 5.797, 12.772], [9.549, 5.746, 5.762], [3.426, 1.221, 11.059], [9.49, 5.46, 10.436], [5.148, 8.707, 5.87], [6.307, 1.23, 8.303], [0.181, 9.492, 7.456], [1.713, 9.559, 10.636], [5.245, 3.828, 11.125], [9.846, 7.991, 9.799], [4.427, 6.128, 10.156], [8.152, 5.229, 9.599], [5.132, 10.328, 6.126], [6.82, 5.167, 14.574], [1.743, 5.409, 5.926], [5.978, 4.854, 8.368], [3.076, 4.942, 12.181], [0.517, 6.892, 7.733], [3.513, 1.918, 9.592], [4.509, 5.236, 11.533], [0.481, 6.482, 6.159], [0.49, 7.967, 5.374], [2.345, 2.781, 5.441], [3.814, 0.568, 5.581], [9.317, 7.257, 12.328], [1.727, 8.629, 9.307], [2.093, 1.815, 11.783], [2.765, 4.144, 6.296], [6.256, 7.944, 6.801], [7.692, 3.781, 10.207], [5.388, 6.098, 12.572], [8.501, 5.274, 8.038], [5.657, 1.813, 14.526], [6.557, 0.323, 5.464], [7.849, 10.387, 6.394], [6.988, 9.281, 14.371], [1.309, 9.05, 12.074], [1.267, 0.123, 5.269], [0.989, 2.681, 9.547], [5.297, 0.058, 7.752], [2.272, 2.344, 8.612], [1.971, 1.234, 7.482], [5.749, 4.013, 6.978], [7.004, 6.656, 6.183], [10.121, 6.856, 11.046], [9.8, 1.661, 24.256], [4.728, 0.63, 19.526], [7.303, 1.803, 18.962], [0.442, 5.003, 20.462], [9.135, 5.415, 19.704], [3.402, 3.41, 24.683], [1.96, 6.908, 23.161], [4.551, 5.158, 24.249], [6.588, 4.676, 16.593], [6.423, 8.533, 18.541], [6.733, 6.932, 20.91], [9.799, 5.16, 24.265], [5.8, 5.159, 22.664], [5.842, -0.092, 24.63], [0.786, 1.592, 20.495], [1.853, 1.305, 18.781], [8.651, 6.911, 24.691], [4.103, 5.775, 19.932], [8.654, -0.083, 24.691], [1.937, -0.115, 21.034], [8.652, 3.409, 24.686], [4.549, 8.656, 24.255], [0.217, 8.888, 20.571], [0.55, 8.654, 22.679], [7.293, 3.463, 21.015], [8.311, 3.533, 19.054], [4.812, 3.252, 20.432], [0.594, 3.412, 24.629], [10.158, 3.082, 19.635], [3.951, 8.535, 20.037], [1.716, 3.456, 21.042], [3.078, 8.657, 22.867], [9.103, 8.159, 19.814], [1.458, 8.717, 18.933], [2.707, 7.002, 19.304], [8.33, 1.661, 22.867], [0.594, -0.09, 24.629], [7.216, 6.91, 23.158], [9.927, 0.194, 20.349], [3.402, 6.908, 24.682], [9.801, 8.66, 24.266], [5.767, 5.01, 20.578], [8.329, 8.662, 22.88], [3.074, 5.159, 22.866], [8.073, 6.925, 18.634], [0.557, 1.659, 22.674], [5.025, 3.587, 16.775], [6.88, -0.148, 21.084], [0.548, 5.163, 22.678], [3.081, 1.657, 22.873], [5.843, 3.415, 24.63], [6.079, 1.684, 20.538], [3.403, -0.094, 24.686], [5.896, 8.725, 20.46], [8.226, 3.644, 17.025], [6.94, 7.769, 13.752], [6.78, 4.974, 18.795], [7.217, -0.089, 23.163], [1.387, 6.888, 20.978], [8.328, 5.162, 22.876], [5.842, 6.905, 24.625], [5.049, 7.978, 16.886], [7.214, 3.412, 23.158], [3.025, -0.322, 19.047], [4.549, 1.658, 24.262], [9.297, 7.07, 17.199], [5.803, 1.665, 22.679], [3.86, 9.712, 17.288], [0.593, 6.911, 24.639], [5.803, 8.654, 22.672], [1.964, 3.408, 23.157], [1.966, -0.093, 23.158], [6.558, 6.632, 16.981], [3.368, 6.985, 17.409], [1.431, 5.435, 18.782], [9.248, 9.827, 12.23], [4.596, 1.346, 12.141], [3.605, 8.808, 13.368], [8.942, 4.286, 12.976], [3.213, 3.538, 18.588], [4.804, 6.963, 15.013], [9.926, 2.115, 11.802], [0.912, 6.447, 16.164], [5.883, 9.36, 15.538], [5.861, 1.038, 16.961], [9.497, -0.244, 17.403], [3.048, 3.031, 14.511]]}, "run_times": ["melt and quench of 2 cells with the learned potential PET-MAD, 64 runs (159 atoms): 1,975 to 6,452 s each on 4 vCPUs (AMD EPYC, Intel Xeon).", "r²SCAN relaxation, 127 runs (159 atoms): 155 to 1,009 s each on 16 vCPUs (AMD EPYC, Intel Xeon).", "HSE06 single point, 4 runs (159 atoms): 439 to 896 s each on 16 vCPUs (AMD EPYC, Intel Xeon).", "r²SCAN relaxation (159 atoms): 468 s on 16 vCPUs (AMD EPYC)."]}